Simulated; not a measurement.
{"formula": "Sr3NiScO6", "space_group": "C2/c", "property": "surface energy and band edges", "of": {"face": "(0 0 1)", "terminations": ["O, with SrSc at 0.31 Å beneath it as cut", "Sr, with O at 0.19 Å beneath it as cut"]}, "method": {"name": "r²SCAN+U (U = 2.4 eV on Ni) on a slab", "program": "dft"}, "notes": ["The cut breaks 23.2 Sr–O (2.45 to 2.70 Å), 4.6 Sc–O (2.13 to 2.19 Å) and 2.3 Ni–O (2.13 Å) bonds per nm², for the two new faces together.", "The slab's two sides differ, so its energy and stress are their means, and any pair of numbers is in the order of the terminations.", "With a U, the d or f electrons at a face may have several states, and no other was sought.", "The slab is bare and stoichiometric. A learned potential (PET-OMat) chose its cut.", "The remaining notes are on the crystal's structure and ground state.", "In our tests on oxides, the gap in r²SCAN with a U missed measured ones by 0.5 eV on average, and was about as often too wide as too narrow.", "r²SCAN+U can choose the wrong magnetic order, or give one to a crystal that really has none.", "With a U, an order of the d orbitals can distort a crystal far more than it really does."], "caution": "Some of these results are doubtful; see the notes after them.", "values": {"mean_surface_energy_J_per_m2": null, "ionisation_energy_eV": null, "electron_affinity_eV": null}, "structure": {"cell": {"a": 8.934, "b": 9.643, "c": 6.787, "beta": 93.99}, "sites": [["Sr", "4e", 0, 0.119, 0.25], ["Sr", "8f", 0.1866, 0.4333, 0.3796], ["Ni", "4c", 0.25, 0.25, 0], ["Sc", "4e", 0, 0.7458, 0.25], ["O", "8f", 0.0664, 0.3448, 0.0384], ["O", "8f", 0.1221, 0.0944, 0.9077], ["O", "8f", 0.2169, 0.3211, 0.7038]], "relaxed_in": "r²SCAN+U (U = 2.4 eV on Ni)", "starting_structure": "a calculated one from the Materials Project", "slab": {"atoms": 132, "thickness_A": 20.3, "surface_cell": {"a": 8.93, "b": 9.64, "gamma": 90.0}}}, "ground_state": {"method": "r²SCAN+U", "program": "dft", "energy_above_hull_meV_per_atom": 0, "magnetic_order": "ferromagnetic"}, "notes_on_the_results": {"notes": ["As cut, the slab has an electric field inside, from a polar cut or from charge that passes between its sides, and it wasn't relaxed. Another termination of this face needn't have one. Such a field tilts a slab's levels, and makes its energy depend on its thickness. So its figures are unreliable, and none is given as a value.", "The remaining notes are on the crystal's structure and ground state.", "The crystal's relaxation began in space group R-3c with 22 atoms in the primitive cell, and didn't keep that symmetry."], "on_the_method": {"known_error": "None applies, since it gives no value."}}, "run_times": {"this_property": ["The learned potential PET-OMat, first guess at the structure, which DFT may not use (44 atoms): 8 s on 4 vCPUs (AMD EPYC).", "The learned potential PET-OMat, screening and relaxations of candidate slabs, 5 runs: from 7 s (at most 96 atoms) to 7.0 min (at most 200 atoms, 10 faces) on 16 vCPUs, summing to 15 min.", "r²SCAN+U relaxation in a fixed cell, 8 runs (spin-polarised): from 3.5 min (44 atoms, 63 k-points, 6 steps) to 14 min (132 atoms, 6 k-points, cell with vacuum, 6 steps) on 16 vCPUs, summing to 58 min.", "r²SCAN+U relaxation in a fixed cell (220 atoms, 6 k-points, spin-polarised, cell with vacuum, 6 steps): 11 min on 32 vCPUs (AMD EPYC).", "r²SCAN+U single point, 14 runs (spin-polarised): from 36 s (44 atoms, 60 k-points) to 17 min (220 atoms, 9 k-points, cell with vacuum) on 16 vCPUs (AMD EPYC), summing to 81 min.", "r²SCAN+U single point (132 atoms, 42 k-points, spin-polarised, cell with vacuum): 20 min on 32 vCPUs (AMD EPYC).", "r²SCAN+U single point with band energies, 4 runs (spin-polarised): from 15 s (22 atoms, 75 k-points, bands at 1 k-point) to 56 min (220 atoms, 9 k-points, bands at 14 k-points, cell with vacuum) on 16 vCPUs, summing to 87 min.", "r²SCAN+U single point with band energies (22 atoms, 30 k-points, bands at 1 k-point, spin-polarised): 23 s on 4 vCPUs (AMD EPYC).", "HSE06 single point with band energies (22 atoms, 30 k-points, bands at 2 k-points, spin-polarised): 46 s on 16 vCPUs (AMD EPYC).", "HSE06 single point, unfinished (88 atoms, 6 k-points, spin-polarised, cell with vacuum): 20 h on 32 vCPUs (AMD EPYC).", "HSE06 single point, 2 runs (4 k-points, spin-polarised, cell with vacuum): 3.4 h (88 atoms) and 4.5 h (132 atoms) on 32 vCPUs.", "Together these used 973 vCPU-hours.", "These runs were for 4 cuts of its faces together."]}}